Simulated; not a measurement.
{"formula": "LiVIrGa", "space_group": "F-43m", "property": "refractive index and optical absorption", "method": {"name": "r²SCAN by independent particles, moved to HSE06's gap, without excitons, local fields, phonons or spin–orbit coupling", "program": "dft", "known_error": "In our tests on 54 crystals with direct gaps over 1.2 eV, it missed the refractive index measured below the gap by 3% on average, while Abbe numbers were about a quarter too high, and absorption near the edge was often only half the measured."}, "notes": ["If p, d or f levels of Ir form a band edge, spin–orbit coupling mixes them, which can brighten a weak or forbidden transition, though not one that parity forbids.", "The onsets share the error of HSE06's gap. In our tests on nine compounds of Pd, Pt or Ir without moments, none an oxide, fluoride or chloride, HSE06 missed the measured gap by 0.3 eV on average, either way.", "Coordinates of k are in the reciprocal axes of the conventional cell.", "The remaining notes are on the crystal's structure and ground state.", "In an intermetallic compound, boride, carbide or silicide of a transition metal, the gap in r²SCAN can be too wide as well as too narrow."], "caution": "Some of these results are doubtful; see the notes after them.", "structure": {"cell": {"a": 5.944}, "sites": [["Li", "4a", 0, 0, 0], ["V", "4c", 0.25, 0.25, 0.25], ["Ir", "4b", 0.5, 0.5, 0.5], ["Ga", "4d", 0.75, 0.75, 0.75]], "relaxed_in": "r²SCAN", "starting_structure": "a calculated one from the Open Quantum Materials Database"}, "values": {"refractive_index_at_long_wavelengths": 5.24, "electronic_permittivity": 27.4, "refractive_index_at_589_nm": 4.14, "abbe_number": null, "onset_of_direct_absorption_at_1_per_μm_eV": 1.19, "onset_above_band_gap_eV": 0.17, "onset_of_direct_absorption_at_10_per_μm_eV": 1.31, "direct_absorption_at_589_nm_per_μm": 89, "efficiency_of_an_ideal_solar_cell_0.5_μm_thick_by_direct_absorption_percent": 26.9}, "ground_state": {"method": "r²SCAN", "program": "dft", "energy_above_hull_meV_per_atom": 0, "magnetic_order": "none"}, "notes_on_the_results": {"notes": ["Every transition is moved up by 0.30 eV, which makes the least direct gap 1.19 eV, as in HSE06. The band gap in HSE06 is 1.02 eV, and without phonons nothing is absorbed between the two.", "The transition across r²SCAN's least direct gap, at a point near k = (0.96, 0.49, 0), is weak: its Kane energy 2|p|²/m is 0.57 eV, as a mean over polarisations. The first transition at that point whose mean Kane energy is 1 eV or more lies 0.19 eV higher.", "Up to 8 eV, the mean ε₂, smoothed by 0.1 eV, has peaks of 52 at 1.8 eV, 21 at 4.6 eV and 10 at 7.2 eV.", "Light of 589 nm lies above the direct gap, so the index there is the real part of a complex one, which we haven't tested and which can change fast with the wavelength. The index doesn't rise from 656 nm to 486, where it is 5.79 and 2.91, so it has no Abbe number.", "Sunlight (AM1.5G) offers 47.3 mA/cm² above the band gap of 1.02 eV, of which a film 500 nm thick on a mirror, with no reflection at its front, absorbs 40.4 by direct transitions. With only the radiative loss of a perfect absorber with that gap, a film's efficiency would be 26.9%.", "Spin–orbit coupling, which is left out, narrows the least direct gap by 0.19 eV, and may move the onsets by as much."]}, "run_times": {"this_property": ["HSE06 single point with band energies (4 atoms, 7×7×7 k-mesh, bands at 7 k-points): 12 s on 16 vCPUs (Intel Xeon).", "r²SCAN single point with independent-particle optics (4 atoms, 9×9×9 k-mesh, 46 bands, k·p interpolation between the k-points): 17 s on 4 vCPUs (AMD EPYC).", "r²SCAN single point with independent-particle optics (4 atoms, 9×9×9 k-mesh, 1 k-point for the optics, 16 empty bands): 6 s on 4 vCPUs (AMD EPYC).", "Together these used 4.7 vCPU-minutes."]}}